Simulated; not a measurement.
{"formula": "Ga2Se2S", "space_group": "Cc", "property": "Pockels effect", "method": {"name": "r²SCAN perturbation theory for χ⁽²⁾, the Raman tensors, the Born charges and the vibrations at Γ, in a clamped cell at 0 K and at low optical frequency", "program": "The DFT code, with our own scripts for combining those by Veithen, Gonze and Ghosez's formula", "known_error": "In our tests on ten bulk crystals with gaps over 1.5 eV in r²SCAN, a main entry was typically 16% from the measured one and 0.6 to 1.3 times it, but three or four times off against films of AlN and GaN, and other entries were rougher."}, "notes": ["r is in Voigt's notation, with x along a, y along b and z normal to both. Symmetry gives the entries that aren't listed, and all change sign in the inverted crystal.", "Each largest value is over all polarisations of the light and directions of the field. The field's sense, which isn't given, is the one that makes r positive, and its parts' signs follow that.", "A field E changes the refractive index n by −n³rE/2.", "A direction in square brackets is a lattice vector's.", "The electrons' and the ions' parts are given for the six largest entries only.", "The remaining notes are on the crystal's structure and ground state.", "The gap in r²SCAN is typically 20 to 30% too narrow, by our tests."], "values": {"largest_r_pm_per_V": 3.92, "largest_n3r_pm_per_V": 59.6, "largest_n3r_over_the_permittivity_along_the_field_pm_per_V": 5.21, "of_the_largest_r": {"light_polarised": "at θ = 74° from z and φ = 180° from x", "field": "at θ = 38° from z and φ = 180° from x", "electrons_part_pm_per_V": 2.15, "ions_part_pm_per_V": 1.77, "clamped_permittivity_along_the_field": 11.6, "vibrations_that_give_most": [{"frequency_cm-1": 53, "part_pm_per_V": 1.88, "kinetic_energy": "84% on Se and 16% on Ga"}, {"frequency_cm-1": 170, "part_pm_per_V": -0.79, "kinetic_energy": "43% on Se, 35% on S and 22% on Ga"}]}, "of_the_largest_n3r_over_the_permittivity": {"light_polarised": "along [1 0 −1]", "field": "at θ = 55° from z and φ = 180° from x", "refractive_index": 2.484, "r_pm_per_V": 3.77, "electrons_part_pm_per_V": 2.23, "ions_part_pm_per_V": 1.54, "clamped_permittivity_along_the_field": 11.1, "vibrations_that_give_most": [{"frequency_cm-1": 53, "part_pm_per_V": 1.61, "kinetic_energy": "84% on Se and 16% on Ga"}, {"frequency_cm-1": 170, "part_pm_per_V": -0.75, "kinetic_energy": "43% on Se, 35% on S and 22% on Ga"}]}, "r_pm_per_V": {"r33": 3.32, "r13": -3.07, "r51": -1.82, "r42": -1.8, "r11": 1.56, "r53": 0.97, "r23": -0.81, "r62": 0.23, "r21": -0.16, "r31": -0.03}, "electrons_parts_pm_per_V": {"r33": 2.23, "r13": -1.48, "r51": -1.41, "r42": -1.13, "r11": 0.66, "r53": 0.81}, "ions_parts_pm_per_V": {"r33": 1.09, "r13": -1.59, "r51": -0.41, "r42": -0.66, "r11": 0.89, "r53": 0.16}, "refractive_indices_for_light_polarised": {"at θ = 74° from z and φ = 0° from x": 2.459, "along b": 2.514, "at θ = 16° from z and φ = 180° from x": 2.527}}, "structure": {"cell": {"a": 11.568, "b": 6.802, "c": 7.22, "beta": 120.88}, "sites": [["Ga", "4a", 0, 0.061, 0], ["Ga", "4a", 0.1659, 0.4024, 0.4962], ["Se", "4a", 0.0278, 0.4108, 0.1043], ["Se", "4a", 0.209, 0.0944, 0.6601], ["S", "4a", 0.3668, 0.4253, 0.1241]], "relaxed_in": "r²SCAN", "starting_structure": "a calculated one from the Open Quantum Materials Database"}, "ground_state": {"method": "r²SCAN", "program": "dft", "energy_above_hull_meV_per_atom": 8, "magnetic_order": "none"}, "notes_on_the_results": {"notes": ["The electrons' response keeps r²SCAN's own gap, which is about 1.6 eV on its k-mesh, though a mesh can miss the band edges. The cell is clamped, as above its acoustic resonances, so the part that a piezoelectric strain adds is left out.", "The product n³r is largest for about the same light and field as r."]}, "run_times": {"this_property": ["r²SCAN DFPT Raman tensors and χ⁽²⁾ with their ground state (10 atoms, 4×4×4 k-mesh, 6×6×6 k-mesh for the density and further k-points of its own for the field's response): 12 min on 16 vCPUs (Intel Xeon).", "r²SCAN DFPT Γ-point phonons, permittivity and Born charges with their ground state (10 atoms, 4×4×4 k-mesh, further k-points of its own for the field's response): 61 s on 16 vCPUs (AMD EPYC).", "Together these used 3.5 vCPU-hours."]}}